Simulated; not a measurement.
{"formula": "HfCoZn11", "space_group": "C2/m", "property": "plasma frequency and Fermi velocity", "method": {"name": "r²SCAN", "program": "The DFT code and BoltzTraP2 26.3.1", "known_error": "In our tests on 28 metals, its plasma frequencies missed the measured ones by 13% in the median and were mostly too high, most of all in the magnets Fe and FeSn, at 1.7 and 2.6 times the measured."}, "notes": ["BoltzTraP2 interpolated the bands from 2529 irreducible k-points. The sums over the Fermi surface are at 300 K, without spin–orbit coupling. The plasma frequency is Drude's, unscreened. All electrons are taken to have one mean free path λ, which isn't calculated. Correlations that make electrons heavier are left out.", "These are the figures of the magnetic order that is given, and can change much with that order.", "The remaining notes are on the crystal's structure and ground state.", "r²SCAN puts the magnetic metals Cr, Fe and Co too low in energy beside many of their compounds, so one that has been made can seem unstable, most of all where that element is among its competing phases.", "r²SCAN can give a metal moments that are too large, or that the real one lacks, and can choose the wrong order."], "caution": "The crystal's structure or ground state is in some doubt; see the notes after the results.", "values": {"plasma_frequency_eV": 4.17, "rms_fermi_velocity_1e5_m_per_s": 5.31, "resistivity_times_mean_free_path_1e-16_ohm_m2": 17.5, "lowest_plasma_frequency_eV": 3.68, "highest_plasma_frequency_eV": 4.84, "resistivity_times_mean_free_path_along_best_axis_1e-16_ohm_m2": 14.2, "resistivity_times_mean_free_path_along_worst_axis_1e-16_ohm_m2": 20.8, "spin_polarisation_of_current_percent": 42}, "structure": {"cell": {"a": 4.993, "b": 12.261, "c": 6.484, "beta": 112.12}, "sites": [["Hf", "2a", 0, 0, 0], ["Co", "2c", 0, 0, 0.5], ["Zn", "2d", 0, 0.5, 0.5], ["Zn", "4e", 0.25, 0.25, 0], ["Zn", "8j", 0.1132, 0.3956, 0.2145], ["Zn", "8j", 0.1614, 0.1707, 0.3557]], "relaxed_in": "r²SCAN", "starting_structure": "a calculated one from the Alexandria database"}, "ground_state": {"method": "r²SCAN", "program": "dft", "energy_above_hull_meV_per_atom": 21, "magnetic_order": "ferromagnetic", "kind_of_order_is_decided_in_this_method": false}, "notes_on_the_results": {"notes": ["The plasma frequency is 4.84 eV at 2° from a, 3.90 at 2° from the normal to the ab plane and 3.68 along b, with a root mean square of 4.17.", "The resistivity times λ is 14.2 × 10⁻¹⁶ Ω m² at 9° from the normal to the bc plane, 18.8 at 9° from c and 20.8 along b, with a harmonic mean of 17.5.", "The mean plasma frequency is 3.52 eV for the majority spin and 2.24 eV for the minority spin, which add in squares. In these sums the two spins have 0.11 and 0.22 states per eV and atom, with root-mean-square velocities of 7.71 and 3.50 × 10⁵ m/s. With one relaxation time, the current's spin polarisation is 42%, in favour of the majority spin.", "The remaining notes are on the crystal's structure and ground state.", "The magnetic order is undecided, since the lowest states are too close to rank with confidence."]}, "run_times": {"this_property": ["r²SCAN single point with band energies, 9 runs (13 atoms, 480 k-points, spin-polarised): from 37 s (bands at 124 k-points) to 96 s (bands at 843 k-points) on 16 vCPUs (AMD EPYC), summing to 10 min.", "BoltzTraP2, band interpolation and Boltzmann transport, 4 runs (13 atoms, 12 bands): from 10 s (124 irreducible k-points) to 37 s (2,529 irreducible k-points) on 4 vCPUs (AMD EPYC), summing to 74 s.", "Together these used 2.8 vCPU-hours."]}}